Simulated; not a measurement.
{"formula": "NiIr2Pt", "space_group": "I-4m2", "property": "relaxed structure and formation energy", "method": {"name": "r²SCAN", "program": "dft", "known_error": "On magnetic metals in our tests, it missed measured formation enthalpies by 0.08 eV per atom and volumes by 2% on average. Its competing phases and elements may have used any of our builds. Put on one zero, their energies agreed within 0.13 meV per atom in nine of ten, but about one magnetic run in fifty ended in another state."}, "notes": ["A learned potential took the relaxation's first steps, and DFT finished it. No distortion of lower symmetry was looked for, except any that an order of spins or orbitals brings, so the crystal may be unstable against one.", "The values with spin–orbit coupling rest on a further run, with no atom moved and the spins started along c. All the others leave it out.", "The hull is built from a list of measured and predicted phases of these elements, in the same method. Most of those were relaxed by a learned potential and then loosely by DFT, which in a few left the potential's cell as it was.", "In our tests the cohesive energies of 22 transition metals missed by 0.4 eV per atom on average, and a compound carries its elements' errors in proportion.", "The states at the Fermi level are averaged over about 0.1 eV.", "A label such as Ir1 counts that element's sites, in the structure's order.", "The formation energy is relative to ferromagnetic fcc Ni, fcc Ir and fcc Pt.", "Our list of phases has no other structure of this formula, so none was compared.", "r²SCAN can give a metal moments that are too large, or that the real one lacks, and can choose the wrong order."], "structure": {"cell": {"a": 3.798, "c": 7.566}, "sites": [["Ni", "2a", 0, 0, 0], ["Ir", "2b", 0, 0, 0.5], ["Ir", "2c", 0, 0.5, 0.25], ["Pt", "2d", 0, 0.5, 0.75]], "relaxed_in": "r²SCAN", "before_relaxation": {"source": "a calculated one from the Alexandria database", "space_group": "I-4m2", "cell": {"a": 3.822, "c": 7.649}, "sites": [["Ni", "2a", 0, 0, 0], ["Ir", "2b", 0, 0, 0.5], ["Ir", "2c", 0, 0.5, 0.25], ["Pt", "2d", 0, 0.5, 0.75]]}}, "values": {"formation_energy_eV_per_atom": 0.0, "energy_above_hull_meV_per_atom": 66, "cohesive_energy_eV_per_atom": 6.14, "band_gap_eV": 0.0, "states_at_fermi_level_per_eV_per_atom": 0.79, "unenhanced_sommerfeld_coefficient_mJ_per_K2_per_mol_of_atoms": 1.87, "density_g_per_cm3": 19.42, "volume_Å3_per_atom": 13.64, "magnetic_order": "ferromagnetic", "kind_of_order_is_decided_in_this_method": true, "net_moment_μB_per_formula_unit": 1.04, "formation_energy_with_spin_orbit_eV_per_atom": -0.001, "band_gap_with_spin_orbit_eV": 0.0, "states_at_fermi_level_with_spin_orbit_per_eV_per_atom": 0.86, "dimensions_of_bonding": 3, "is_polar": false, "nearest_neighbours_Å": {"Ir–Ir": 2.68, "Ni–Ir": 2.68, "Ni–Pt": 2.68}, "neighbours": {"Ni": "8 Ir (4 at 2.68 and 4 at 2.69 Å) and 4 Pt at 2.68 Å [cuboctahedron]", "Ir1": "4 Ir at 2.68 Å, 4 Pt at 2.68 Å and 4 Ni at 2.69 Å [cuboctahedron]", "Ir2": "4 Ni at 2.68 Å, 4 Ir at 2.68 Å and 4 Pt at 2.69 Å [cuboctahedron]", "Pt": "4 Ni at 2.68 Å and 8 Ir (4 at 2.68 and 4 at 2.69 Å) [cuboctahedron]"}, "shortest_distances_of_other_pairs_Å": {"Ni–Ni": 3.8, "Pt–Pt": 3.8}, "lowest_mixture_of_other_formulas": [{"formula": "NiPt", "space_group": "P4/mmm", "share_of_atoms": 0.5, "formation_energy_eV_per_atom": -0.132, "structure_is_from": "the Materials Project"}, {"formula": "Ir", "share_of_atoms": 0.5}], "energy_above_that_mixture_meV_per_atom": 66}, "run_times": {"relaxation_and_ground_state": ["The learned potential PET-OMat, first guess at the structure, which DFT may not use (4 atoms): 11 s on 4 vCPUs (AMD EPYC).", "r²SCAN single point, 6 runs: from 7 s (4 atoms, 144 k-points, spin-polarised) to 33 s (8 atoms, 432 k-points, spin-polarised, light settings) on 4 vCPUs (Intel Xeon), summing to 1.8 min.", "r²SCAN single point, 4 runs (spin-polarised): from 21 s (8 atoms, 512 k-points, light settings) to 85 s (8 atoms, 2,400 k-points) on 16 vCPUs (Intel Xeon), summing to 3.2 min.", "r²SCAN relaxation (4 atoms, 800 k-points, spin-polarised, 5 steps): 30 s on 4 vCPUs (Intel Xeon).", "r²SCAN relaxation, 3 runs (spin-polarised, 4 steps): from 24 s (4 atoms, 3,888 k-points) to 1.9 min (8 atoms, 2,400 k-points) on 16 vCPUs (Intel Xeon), summing to 3.0 min.", "r²SCAN single point with band energies (4 atoms, 4,800 k-points, bands at 301 k-points, spin-polarised): 26 s on 16 vCPUs (Intel Xeon).", "r²SCAN single point with density of states (4 atoms, 15×15×15 k-mesh, spin-polarised): 17 s on 16 vCPUs (Intel Xeon).", "r²SCAN+SOC single point with density of states (4 atoms, 15×15×15 k-mesh): 61 s on 16 vCPUs (Intel Xeon).", "Together these used 2.3 vCPU-hours."]}}